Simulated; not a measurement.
{"formula": "Ti5B2Sb", "space_group": "I4/mcm", "property": "relaxed structure and formation energy", "method": {"name": "r²SCAN", "program": "dft", "known_error": "On alloys and other crystals with few anions or none in our tests, it missed measured formation enthalpies by 0.05 eV per atom and volumes by 1.5% on average. Its competing phases and elements may have used any of our builds. Put on one zero, their energies agreed within 0.13 meV per atom in nine of ten, but about one magnetic run in fifty ended in another state."}, "notes": ["A learned potential took the relaxation's first steps, and DFT finished it. No distortion of lower symmetry was looked for, except any that an order of spins or orbitals brings, so the crystal may be unstable against one.", "The values with spin–orbit coupling rest on a further run, with no atom moved and the spins started along c. All the others leave it out.", "The hull is built from a list of measured and predicted phases of these elements, in the same method. Most of those were relaxed by a learned potential and then loosely by DFT, which in a few left the potential's cell as it was.", "In our tests the cohesive energies of 22 transition metals missed by 0.4 eV per atom on average, and a compound carries its elements' errors in proportion.", "The states at the Fermi level are averaged over about 0.1 eV.", "A label such as Ti1 counts that element's sites, in the structure's order.", "The formation energy is relative to ω-Ti (lower in r²SCAN than its usual form), α-rhombohedral B and rhombohedral Sb.", "Our list of phases has no other structure of this formula, so none was compared.", "r²SCAN can give a metal moments that are too large, or that the real one lacks, and can choose the wrong order."], "structure": {"cell": {"a": 6.197, "c": 12.165}, "sites": [["Ti", "4c", 0, 0, 0], ["Ti", "16l", 0.1717, 0.6717, 0.1241], ["B", "8h", 0.3889, 0.8889, 0], ["Sb", "4a", 0, 0, 0.25]], "relaxed_in": "r²SCAN", "before_relaxation": {"source": "a calculated one from the Alexandria database", "space_group": "I4/mcm", "cell": {"a": 6.218, "c": 12.202}, "sites": [["Ti", "4c", 0, 0, 0], ["Ti", "16l", 0.1736, 0.6736, 0.1223], ["B", "8h", 0.3899, 0.8899, 0], ["Sb", "4a", 0, 0, 0.25]]}}, "values": {"formation_energy_eV_per_atom": -0.6, "energy_above_hull_meV_per_atom": 72, "cohesive_energy_eV_per_atom": 5.39, "band_gap_eV": 0.0, "states_at_fermi_level_per_eV_per_atom": 0.87, "unenhanced_sommerfeld_coefficient_mJ_per_K2_per_mol_of_atoms": 2.05, "density_g_per_cm3": 5.44, "volume_Å3_per_atom": 14.6, "magnetic_order": "ferromagnetic", "kind_of_order_is_decided_in_this_method": true, "net_moment_μB_per_formula_unit": 2.43, "formation_energy_with_spin_orbit_eV_per_atom": -0.6, "band_gap_with_spin_orbit_eV": 0.0, "states_at_fermi_level_with_spin_orbit_per_eV_per_atom": 0.88, "dimensions_of_bonding": 3, "is_polar": false, "nearest_neighbours_Å": {"B–B": 1.95, "Ti–B": 2.34, "Ti–Sb": 2.76}, "neighbours": {"Ti1": "4 B at 2.51 Å, 8 Ti at 2.75 Å and 2 Sb at 3.04 Å", "Ti2": "3 B (2 at 2.34 and 1 at 2.43 Å), 9 Ti at 2.75 to 3.36 Å and 2 Sb at 2.76 Å", "B": "1 B at 1.95 Å and 8 Ti (4 at 2.34, 2 at 2.43 and 2 at 2.51 Å)", "Sb": "10 Ti (8 at 2.76 and 2 at 3.04 Å)"}, "lowest_mixture_of_other_formulas": [{"formula": "Ti6BSb2", "space_group": "P-62m", "share_of_atoms": 0.562, "formation_energy_eV_per_atom": -0.6, "structure_is_from": "OQMD"}, {"formula": "TiB", "space_group": "Pnma", "share_of_atoms": 0.375, "formation_energy_eV_per_atom": -0.893, "structure_is_from": "the Materials Project"}, {"formula": "Ti", "share_of_atoms": 0.062}], "energy_above_that_mixture_meV_per_atom": 72}, "run_times": {"relaxation_and_ground_state": ["The learned potential PET-MAD, first guess at the structure, which DFT may not use (16 atoms): 12 s on 4 vCPUs (AMD EPYC).", "r²SCAN single point, 3 runs (16 atoms): from 17 s (200 k-points, light settings) to 44 s (200 k-points, spin-polarised, light settings) on 4 vCPUs (Intel Xeon), summing to 85 s.", "r²SCAN single point, 13 runs (spin-polarised): from 17 s (16 atoms, 256 k-points, light settings) to 5.3 min (64 atoms, 128 k-points) on 16 vCPUs, summing to 15 min.", "r²SCAN relaxation, 3 runs (spin-polarised): from 43 s (16 atoms, 200 k-points, 6 steps) to 7.0 min (64 atoms, 75 k-points, 5 steps) on 16 vCPUs (Intel Xeon), summing to 9.3 min.", "r²SCAN single point with band energies (16 atoms, 8×8×8 k-mesh, bands at 100 k-points, spin-polarised): 60 s on 16 vCPUs (Intel Xeon).", "r²SCAN single point with density of states (16 atoms, 75 k-points, 600-point k-mesh for the density of states, spin-polarised): 28 s on 16 vCPUs (Intel Xeon).", "r²SCAN+SOC single point with density of states (16 atoms, 75 k-points, 600-point k-mesh for the density of states): 87 s on 16 vCPUs (Intel Xeon).", "Together these used 7.5 vCPU-hours."]}}